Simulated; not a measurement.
{"formula": "TlBa3IrO6", "space_group": "R-3c", "property": "Mössbauer parameters", "of": {"nucleus": "193Ir"}, "method": {"name": "r²SCAN", "program": "dft", "known_error": "These runs use's own PAW data, which differ from the ground state's."}, "notes": ["Spin–orbit coupling is left out, which can move the gradients at and beside Tl and Ir. In our tests it moved some heavy elements' by next to nothing, and Bi's in Bi₂Se₃ by over half."], "caution": "The crystal's structure or ground state is in some doubt; see the notes after the results.", "values": {"sites": {"Ir": {"isomer_shift_mm_per_s": -1.4, "quadrupole_splitting_mm_per_s": 2.4, "Vzz_1e21_V_per_m2": 15.5, "asymmetry": 0, "Vzz_axis": "along c"}}}, "structure": {"cell": {"a": 10.06, "c": 12.36}, "sites": [["Tl", "6a", 0, 0, 0.25], ["Ba", "18e", 0.3624, 0, 0.25], ["Ir", "6b", 0, 0, 0], ["O", "36f", 0.0148, 0.1649, 0.3937]], "relaxed_in": "r²SCAN", "starting_structure": "a guess, made by putting other elements into another crystal's structure, and relaxing or resizing it with learned potentials"}, "ground_state": {"method": "r²SCAN", "program": "dft", "energy_above_hull_meV_per_atom": 0, "magnetic_order": "none"}, "notes_on_the_results": {"notes": ["The parameters are for atoms at rest. Velocities are for the γ ray of 73 keV. The splitting has the sign of eQVzz, for the ground level's tabulated quadrupole moment Q of +751 mb (Stone, IAEA, INDC(NDS)-0833, 2021).", "By Löwdin's projections in the DFT code, Ir's d orbitals hold 7.24 electrons, and dxy + dx²−y² − (dxz + dyz)/2 − dz² is +0.36, with z along the axis of Vzz. These counts move charge from anions to cations, so they compare only between sites with like neighbours, and to about 0.03 electron. A positive imbalance makes Vzz more positive, but uneven p orbitals, which aren't counted, often outweigh it.", "The isomer shift is against Ir metal, from the density at the nucleus by a straight line that is fitted to the measured shifts of 7 sites. So few sites make the known error itself unsure, and five of them are complex ions, which we calculated in salts of our own choice.", "The remaining notes are on the crystal's structure and ground state.", "In our tests on compounds of Rh, Ir, Pd, Pt or Au with oxygen or a halogen, so narrow a gap in r²SCAN was typically 45 to 65% narrower than HSE06's, which may itself be too wide."]}, "run_times": {"this_property": ["r²SCAN single point with electric field gradients (22 atoms, 108 k-points): 32 s on 4 vCPUs (Intel Xeon).", "r²SCAN single point (22 atoms, 108 k-points): 57 s on 4 vCPUs (Intel Xeon).", "Together these used 5.9 vCPU-minutes."]}}